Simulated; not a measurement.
{"formula": "ZnGeF4", "space_group": "P-1", "property": "dielectric response", "method": {"name": "r²SCAN perturbation theory for the field, and r²SCAN+rVV10 finite displacements for the vibrations, at 0 K", "program": "dft", "known_error": "In our tests against measurements, in r²SCAN, electronic permittivities of main-group and closed-shell compounds were typically 4% too high (65 crystals), and static ones under 20 were 4% off (85, mostly measured at room temperature)."}, "notes": ["The indices and the reflectance, at normal incidence, hold well below the gap and above the vibrations, and the polarisability is by Clausius and Mossotti's relation. A single permittivity is a mean over directions, and the single index and the reflectance follow from the mean electronic permittivity. The principal indices are listed lowest first, and the birefringence is their spread.", "Tensors have x along a and y in the plane of a and b, and a Born tensor is that of the atom at its site's listed position, with a row for each direction of the field. An element's sites are numbered in the structure's order.", "The listed frequencies are harmonic, at Γ and transverse, with each degenerate set given once. Stability away from Γ wasn't calculated.", "The remaining notes are on the crystal's structure and ground state.", "The gap of a halide in r²SCAN+rVV10 is typically 25 to 35% too narrow, by our tests."], "values": {"static_permittivity": 11.2, "electronic_permittivity": 2.78, "ionic_permittivity": 8.37, "refractive_index": 1.67, "principal_refractive_indices": [1.643, 1.656, 1.706], "birefringence": 0.063, "reflectance_below_the_gap": 0.063, "electronic_polarisability_Å3_per_formula_unit": 6.98, "static_permittivity_tensor": [[12.2, 2.0, 4.0], [2.0, 10.5, 0.1], [4.0, 0.1, 10.8]], "electronic_permittivity_tensor": [[2.78, -0.08, 0.01], [-0.08, 2.86, 0.01], [0.01, 0.01, 2.71]], "born_charges_e": [{"site": "Zn1", "mean": 2.39, "tensor": [[2.11, -0.02, -0.12], [0.08, 2.64, 0.4], [-0.11, -0.01, 2.43]]}, {"site": "Zn2", "mean": 2.33, "tensor": [[2.5, -0.28, -0.09], [-0.16, 2.08, -0.06], [0.16, 0.11, 2.42]]}, {"site": "Ge", "mean": 2.52, "tensor": [[2.52, -0.15, -0.05], [-0.19, 2.49, -0.11], [0.02, -0.07, 2.55]]}, {"site": "F1", "mean": -1.28, "tensor": [[-0.85, 0.25, -0.04], [0.4, -1.77, -0.7], [-0.08, -0.47, -1.23]]}, {"site": "F2", "mean": -1.23, "tensor": [[-1.82, -0.28, 0.62], [-0.41, -0.78, 0.05], [0.33, -0.1, -1.11]]}, {"site": "F3", "mean": -1.27, "tensor": [[-1.03, 0.04, -0.47], [-0.07, -1.11, 0.59], [-0.29, 0.52, -1.68]]}, {"site": "F4", "mean": -1.09, "tensor": [[-1.12, 0.29, 0.05], [0.3, -1.2, 0], [0, 0.06, -0.96]]}], "infrared_active_frequencies_cm-1": [78, 86, 102, 108, 122, 155, 179, 183, 226, 240, 270, 296, 317, 337, 393, 400, 492, 548], "permittivity_that_each_adds": [1.5, 1.4, 0.08, 1.11, 1.12, 0.19, 0.5, 0.31, 0.17, 0.02, 0.52, 0.21, 0.21, 0.3, 0.08, 0.35, 0.21, 0.1], "other_optical_frequencies_cm-1": [91, 108, 113, 148, 166, 197, 238, 246, 270, 302, 314, 362, 397, 504, 520], "highest_polar_longitudinal_frequency_cm-1": 604}, "structure": {"cell": {"a": 4.993, "b": 5.14, "c": 7.16, "alpha": 68.87, "beta": 66.49, "gamma": 85.5}, "sites": [["Zn", "1a", 0, 0, 0], ["Zn", "1e", 0.5, 0.5, 0], ["Ge", "2i", 0.2126, 0.7075, 0.5902], ["F", "2i", -0.0219, 1.0226, 0.287], ["F", "2i", 0.1668, 0.4464, 0.3099], ["F", "2i", 0.2179, 0.4126, 0.8584], ["F", "2i", 0.3863, 0.8674, 0.9058]], "relaxed_in": "r²SCAN+rVV10", "starting_structure": "a calculated one from the Alexandria database"}, "ground_state": {"method": "r²SCAN+rVV10", "program": "dft", "energy_above_hull_meV_per_atom": 76, "magnetic_order": "none"}, "notes_on_the_results": {"notes": ["Light that passes straight through the layers has indices of 1.654 and 1.706, which differ by 0.052.", "For a field straight across the layers the static permittivity is 10.8. Of the 8.37 that the ions add to the mean permittivity, 1.50 comes from the vibration at 78 cm⁻¹ (kinetic energy 53% F, 36% Ge and 11% Zn), 1.40 from that at 86 cm⁻¹ (59% Zn, 25% F and 16% Ge) and 1.12 from that at 122 cm⁻¹ (65% F and 29% Zn). The polar vibrations' mean frequency, weighted by what each adds and taken over inverse squares, is 112 cm⁻¹.", "The lowest optical vibration's kinetic energy is 53% F, 36% Ge and 11% Zn, and the highest one's 79% F and 21% Zn.", "The structure's symmetry forbids piezoelectricity."]}, "run_times": {"this_property": ["r²SCAN+rVV10 finite-difference Γ-point phonons with their ground state (12 atoms, 72 k-points): 89 s on 16 vCPUs (Intel Xeon).", "r²SCAN DFPT permittivity and Born charges with their ground state (12 atoms, 72 k-points, further k-points of its own for the field's response): 15 s on 16 vCPUs (AMD EPYC).", "Together these used 28 vCPU-minutes."]}}